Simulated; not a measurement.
{"formula": "Sc2PdGe", "space_group": "Fm-3m", "property": "relaxed structure and formation energy", "method": {"name": "r²SCAN", "program": "dft", "known_error": "On alloys and other crystals with few anions or none in our tests, it missed measured formation enthalpies by 0.05 eV per atom and volumes by 1.5% on average. Its competing phases and elements may have used any of our builds. Put on one zero, their energies agreed within 0.13 meV per atom in nine of ten, but about one magnetic run in fifty ended in another state."}, "notes": ["A learned potential took the relaxation's first steps, and DFT finished it. No distortion of lower symmetry was looked for, except any that an order of spins or orbitals brings, so the crystal may be unstable against one.", "The hull is built from a list of measured and predicted phases of these elements, in the same method. Most of those were relaxed by a learned potential and then loosely by DFT, which in a few left the potential's cell as it was.", "In our tests the cohesive energies of 22 transition metals missed by 0.4 eV per atom on average, and a compound carries its elements' errors in proportion.", "The states at the Fermi level are averaged over about 0.1 eV.", "The formation energy is relative to hcp Sc (ferromagnetic in r²SCAN, unlike the real metal; the moments lower that metal by about 40 meV per Sc atom), fcc Pd (ferromagnetic in r²SCAN, unlike the real metal; the moments lower that metal by about 10 meV per Pd atom) and diamond Ge."], "caution": "Some of these results are doubtful; see the notes after them.", "structure": {"cell": {"a": 6.638}, "sites": [["Sc", "8c", 0.25, 0.25, 0.25], ["Pd", "4a", 0, 0, 0], ["Ge", "4b", 0.5, 0.5, 0.5]], "relaxed_in": "r²SCAN", "before_relaxation": {"source": "a calculated one from the Alexandria database", "space_group": "Fm-3m", "cell": {"a": 6.666}, "sites": [["Sc", "8c", 0.25, 0.25, 0.25], ["Pd", "4a", 0, 0, 0], ["Ge", "4b", 0.5, 0.5, 0.5]]}}, "values": {"formation_energy_eV_per_atom": -0.846, "energy_above_hull_meV_per_atom": 86, "cohesive_energy_eV_per_atom": 4.85, "band_gap_eV": 0.0, "states_at_fermi_level_per_eV_per_atom": 0.53, "unenhanced_sommerfeld_coefficient_mJ_per_K2_per_mol_of_atoms": 1.25, "density_g_per_cm3": 6.11, "volume_Å3_per_atom": 18.28, "magnetic_order": "none", "dimensions_of_bonding": 3, "is_polar": false, "nearest_neighbours_Å": {"Sc–Ge": 2.87, "Sc–Pd": 2.87}, "neighbours": {"Sc": "4 Pd at 2.87 Å, 4 Ge at 2.87 Å and 6 Sc at 3.32 Å", "Pd": "8 Sc at 2.87 Å and 6 Ge at 3.32 Å", "Ge": "8 Sc at 2.87 Å and 6 Pd at 3.32 Å"}, "lowest_mixture_of_other_formulas": [{"formula": "Sc5Ge3", "space_group": "P6_3/mcm", "share_of_atoms": 0.4, "formation_energy_eV_per_atom": -0.919, "structure_is_from": "the Materials Project"}, {"formula": "ScPd", "space_group": "Pm-3m", "share_of_atoms": 0.3, "formation_energy_eV_per_atom": -0.908, "structure_is_from": "the Materials Project"}, {"formula": "ScPdGe", "space_group": "P-62m", "share_of_atoms": 0.3, "formation_energy_eV_per_atom": -0.973, "structure_is_from": "the Materials Project"}], "energy_above_that_mixture_meV_per_atom": 86}, "notes_on_the_results": {"notes": ["Another structure of this formula, one from Alexandria in space group P2_1/m, lies 72 meV per atom below the crystal. That structure has a formation energy of −0.918 eV per atom and 19.1 Å³ per atom, and is listed with 8 atoms in its primitive cell. On its own mesh of k-points, that structure's gap is zero in r²SCAN.", "No lower state came from starting with parallel or opposed spins. The first, coarse run had moments, which died in the relaxation."]}, "run_times": {"relaxation_and_ground_state": ["The learned potential PET-MAD, first guess at the structure, which DFT may not use (4 atoms): 15 s on 4 vCPUs (AMD EPYC).", "r²SCAN single point, 10 runs: from 7 s (4 atoms, 5×5×5 k-mesh, spin-polarised) to 21 s (8 atoms, 216 k-points, spin-polarised, light settings) on 4 vCPUs (Intel Xeon), summing to 1.9 min.", "r²SCAN relaxation, 3 runs (4 atoms, 4 steps): from 13 s (8×8×8 k-mesh, spin-polarised) to 20 s (14×14×14 k-mesh) on 4 vCPUs (Intel Xeon), summing to 47 s.", "r²SCAN single point with band energies (4 atoms, 9×9×9 k-mesh, bands at 108 k-points): 8 s on 4 vCPUs (Intel Xeon).", "Together these used 12 vCPU-minutes."]}}